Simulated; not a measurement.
{"formula": "RbMg2Cl5", "space_group": "Cmcm", "property": "orbital make-up of the electronic states", "method": {"name": "r²SCAN+rVV10, with Löwdin's projections of the states", "program": "our DFT code", "known_error": "In our tests on 61 crystals, our DFT code and VASP agreed within 0.05 eV on a centre and 1 point on a share nine times in ten, but another choice of orbitals often changes a share by 10 to 60% of itself, and typically moves a centre by 0.1 eV, or by 0.3 for an early metal's d and 0.7 for a metal's p."}, "notes": ["Our DFT code projects the states on free atoms' orbitals, made orthogonal by Löwdin's method, and our own script averages over energy, so counts and shares are approximate.", "A shell's centre is the mean energy of the middle 80% of its filled states, over all its element's atoms, and its marks are the means around their 10% and 90% points. Its count includes its share of the bonds, so a formally empty shell has one too.", "Energies are from the valence-band top, and states are counted down to −17 eV. A shell may have gaps between its marks, so its centre is a mean and needn't be a level. Weight in a distant band can pull a mark far out, and the centre too.", "The shares of the highest filled and the lowest empty state are means over any states that are degenerate with them. Those within 0.3 eV can differ, since a flatter band nearby can outweigh that state.", "These states are calculated without spin–orbit coupling, which would split Rb 4p.", "The remaining notes are on the crystal's structure and ground state.", "The gap of a halide in r²SCAN+rVV10 is typically 25 to 35% too narrow, by our tests."], "caution": "Some of these results are doubtful; see the notes after them.", "structure": {"cell": {"a": 5.23, "b": 11.606, "c": 12.666}, "sites": [["Rb", "4c", 0, 0.0055, 0.25], ["Mg", "8f", 0, 0.3543, 0.0567], ["Cl", "4c", 0, 0.2904, 0.25], ["Cl", "8f", 0, 0.1633, 0.5345], ["Cl", "8f", 0, 0.4468, 0.6173]], "relaxed_in": "r²SCAN+rVV10", "starting_structure": "a calculated one from the Alexandria database"}, "values": {"filled_shells": {"Rb 4p": {"electrons_per_atom": 6.0, "centre_eV": -8.29, "lower_mark_eV": -8.4, "upper_mark_eV": -8.2}, "Cl 3p": {"electrons_per_atom": 5.8, "centre_eV": -1.55, "lower_mark_eV": -3.1, "upper_mark_eV": -0.5}}, "shares_within_0.3_eV_of_the_valence_band_top_percent": {"Cl 3p": 99, "the rest": 1}, "shares_within_0.3_eV_of_the_conduction_band_bottom_percent": {"Cl 3p": 6, "the rest": 94}, "shares_of_the_highest_filled_state_percent": {"Cl 3p": 99, "the rest": 1}, "shares_of_the_lowest_empty_state_percent": {"Cl 3p": 3, "the rest": 97}}, "ground_state": {"method": "r²SCAN+rVV10", "program": "our DFT code", "energy_above_hull_meV_per_atom": 52, "magnetic_order": "none"}, "notes_on_the_results": {"notes": ["The highest energy at which Rb 4p holds most of the states is −8.18 eV, and the next band begins 4.25 eV above that.", "The rest of the states lies in shells that aren't named, such as most elements' outer s, or in no orbital, as between the atoms. At the conduction-band bottom it is so large that the named shells are a poor description. Most metals' empty p shells aren't projected on, so their neighbours' counts and shares take in part of that weight."]}, "run_times": {"this_property": ["Our DFT code, r²SCAN+rVV10 single point with density of states (16 atoms, 108 k-points, 720-point k-mesh for the density of states): 32 s on 16 vCPUs (Intel Xeon)."]}}